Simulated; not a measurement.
{"material": "amorphous Al₃O₃N", "defect": "Ni in place of Al", "method": "These results are calculated by density functional theory, in the hybrid HSE06 unless a key names another functional. The film is modelled by 6 periodic cells, with no surface, which were chosen from 12 for a low energy and a wide gap. First the learned potential PET-MAD-S 1.6 quenched them from the melt at about 60 K/ps, with springs to keep hot anions from pairing. r²SCAN then aged each by keeping whichever of over 100 local disturbances lowered it, and r²SCAN+rVV10 relaxed it to zero stress. Plain r²SCAN then relaxed its atoms once more. Each site is a random Al atom of a cell. The film only relaxes about the defect, and isn't melted or annealed with it, so an impurity that was there during growth may be bonded otherwise. Our plane-wave PAW DFT code relaxed each charge at fixed volume and spin, first in r²SCAN (500 eV) from distorted starts and from the neighbouring charges' structures, and then in HSE06 (450 eV) from the best of those, at the k-point (¼, ¼, ¼), with Γ too for the band edges. Spin–orbit coupling and zero-point motion are left out. Charged cells have Kumagai and Oba's correction, and vertical levels that of Gake et al., both in our own code, with the film's dielectric constants from perturbation theory in r²SCAN, at Γ in one to three of its cells.", "known_error": "In our tests, mostly on vacancies, H and main-group guests in oxides and nitrides, a site's thermodynamic level in HSE06 moved by 0.05 eV in VASP at the same structures (root mean square), by 0.2 in a cell four times as large, and by 0.2 with 60% more starts, which moved a mean of six sites by 0.1. Most hardly moved, and a few by 1 eV or more. Those starts moved HSE06's vertical levels by 0.4 eV, and formation energies in both HSE06 and r²SCAN by 0.2, apart from two sites in Si₃N₄. Where we compared them, HSE06's gaps of such cells lay from about 1.5 eV under measured ones (SiO₂ and AlN) to about 1 over (Nb₂O₅), so whether a level near an edge is in a real film's gap isn't settled.", "check_against_measurements": "We found no measured level of an identified defect in an amorphous nitride. In HSE06, eleven vertical levels in amorphous oxides were 0.9 eV from measured absorption, photoemission and detrapping energies (root mean square), which misses our bar of 0.6, though an absorption also has the attraction that these leave out. The error in a change was 1.2 eV, against 2.1 for predicting none. HSE06's thermodynamic levels in two silicate glasses failed against redox potentials in melts: under 80% of pairs were in order, and changes were worse than predicting none. A melt compensates each charge and these cells don't, and the errors follow the defect's charge, by about 1 eV for each unit.", "definitions": "A level is the Fermi level at which two relaxed charges are equal in energy, whatever barrier lies between them. A vertical level keeps the atoms of its first charge, and has no attraction between electron and hole. Each method's edges are its own highest filled and lowest empty levels of the same cell with nothing added. They can be tail states, and they and the film's own traps can lie on the miscoordinated atoms that a fast quench leaves. U is the level at which a charge gains an electron less that at which it loses one. It is given only at sites where every carrier is on or beside the defect, and the spin on the Ni changes in both steps with no bond between anions made or broken, so its mean needn't be the difference of the mean levels. A carrier counts as spread if under about half of it lies in a sphere of 15 atoms' volume. So small a cell can't hold a shallow, hydrogen-like state. A state with no unpaired electron is spin-restricted. Each method has its own state of each charge, which is the lowest that it found, except that one with a spread carrier has to be 0.7 eV lower to count, and one with a carrier trapped elsewhere 0.5 eV. Charges that weren't tried can be lower, as the film itself can trap further carriers. A bond is any contact within 0.45 Å of the covalent radii's sum that no third atom bridges at over 80°. Formation energies have the Fermi level at the method's own valence edge, and exchange atoms with fcc Ni and fcc Al. They leave out what the glass itself gained, where undoing the defect shows a gain. If the Ni held all the change, its formal valence would be the charge plus 3. An atom's spin or share is that in its Voronoi cell.", "charges_tried": ["+1", "0", "−1", "−2"], "site": "6 of 6", "place_angstrom": [8.94, 5.71, 9.36], "bonds_of_the_Al_that_was_there_in_r2scan": "O at 1.71, O at 1.74, O at 1.80, N at 1.91 Å", "the_host_cells_atoms_by_number_of_bonds_in_r2scan": {"Al": {"4": 30, "5": 16, "6": 2}, "N": {"3": 3, "4": 13}, "O": {"3": 41, "4": 7}}, "structure_before_relaxing_made_from_the_r2scan_host": {"lattice_angstrom": [[10.571, -0.073, -0.04], [-0.075, 10.86, 0.079], [-0.041, 0.079, 10.579]], "positions_angstrom": {"Al1": [2.01, 1.91, 4.9], "Al2": [0.2, 10.23, 4.51], "Al3": [6.07, 4.54, 8.64], "Al4": [5.34, 1.67, 9.8], "Al5": [-0.13, 4.74, 6.77], "Al6": [8.74, 5.24, 4.25], "Al7": [7.99, 3.13, 10.71], "Al8": [10.03, 6.71, 1.65], "Al9": [9.63, 2.26, 4.95], "Al10": [1.57, 8.31, 3.0], "Al11": [0.08, 1.65, 10.36], "Al12": [0.91, 4.6, 4.06], "Al13": [5.03, 9.9, 1.09], "Al14": [8.02, 10.0, 6.24], "Al15": [2.28, 0.01, 1.42], "Al16": [7.71, 8.81, 0.85], "Al17": [6.19, 1.69, 6.81], "Al18": [2.73, 2.69, -0.15], "Al19": [0.58, 1.85, 7.75], "Al20": [6.01, 4.5, 5.49], "Al21": [3.66, 4.23, 3.68], "Al22": [4.29, 7.11, 2.81], "Al23": [0.39, 4.37, 10.06], "Al24": [3.97, 7.96, 8.19], "Al25": [6.89, 2.9, 3.47], "Al26": [0.96, 7.15, 8.51], "Al27": [0.68, 9.63, 7.32], "Al28": [5.46, 6.88, 0.22], "Al29": [6.91, 6.31, 2.73], "Al30": [8.07, 0.53, 8.9], "Al31": [3.58, 2.64, 7.57], "Al32": [5.37, 4.1, 1.15], "Al33": [3.34, 5.34, 9.46], "Al34": [7.77, 6.62, 6.83], "Al35": [6.03, 8.68, 5.1], "Al36": [4.52, 1.37, 3.05], "Al37": [3.59, 10.78, 6.03], "Al38": [0.26, 7.02, 5.55], "Al39": [7.05, 8.45, 8.53], "Al40": [7.52, 11.0, 3.33], "Al41": [3.05, -0.09, 9.0], "Al42": [10.13, 9.89, 1.95], "Al43": [3.09, 5.43, 6.42], "Al44": [9.74, 9.33, 10.04], "Al45": [2.92, 8.38, 5.62], "Al46": [2.58, 8.2, 10.83], "Al47": [1.9, 5.64, 1.59], "N48": [0.14, 8.69, 8.81], "N49": [0.01, 5.43, 8.49], "N50": [9.47, 8.42, 1.13], "N51": [4.31, 8.11, 1.16], "N52": [7.45, 0.49, 7.2], "N53": [2.71, 7.12, 9.28], "N54": [7.9, 9.62, 9.66], "N55": [7.01, 4.77, 4.01], "N56": [1.32, 5.42, 5.65], "N57": [7.09, 8.33, 6.63], "N58": [5.13, 5.26, 10.09], "N59": [9.25, 6.0, 5.9], "N60": [1.43, 7.4, 1.42], "N61": [3.48, 4.44, 7.88], "N62": [2.2, 4.49, 0.18], "N63": [1.21, 10.09, 2.79], "O64": [1.08, 2.79, 9.23], "O65": [9.74, 1.16, 8.77], "O66": [9.87, 5.59, 0.27], "O67": [1.92, 9.99, 5.71], "O68": [6.73, 9.95, 1.81], "O69": [4.72, 3.17, 2.85], "O70": [8.3, 1.82, 3.95], "O71": [3.13, 5.62, 2.83], "O72": [9.85, 9.91, 6.1], "O73": [6.52, 5.28, 7.01], "O74": [3.47, 1.07, 4.45], "O75": [7.2, 1.65, 10.07], "O76": [4.47, 1.2, 6.82], "O77": [6.24, 2.77, 5.45], "O78": [7.74, 4.36, 9.42], "O79": [10.08, 2.88, 6.63], "O80": [7.02, 7.21, 0.99], "O81": [1.45, 0.26, 8.03], "O82": [3.75, 7.12, 6.61], "O83": [4.87, 10.8, 10.08], "O84": [4.46, 9.4, 5.41], "O85": [5.84, 7.48, 3.78], "O86": [4.27, 4.78, 5.21], "O87": [4.53, 2.68, 0.38], "O88": [7.04, 3.47, 1.54], "O89": [7.08, 10.03, 4.72], "O90": [3.51, 9.62, 7.82], "O91": [3.01, 7.87, 3.92], "O92": [5.48, 7.89, 9.13], "O93": [0.49, 5.39, 2.6], "O94": [2.13, 3.34, 3.87], "O95": [10.22, -0.06, 0.38], "O96": [9.8, 2.95, 0.26], "O97": [0.29, 8.17, 4.24], "O98": [2.08, 2.31, 6.61], "O99": [2.36, 9.97, 10.57], "O100": [8.01, 6.91, 8.58], "O101": [8.71, 6.39, 2.9], "O102": [9.22, 10.39, 3.33], "O103": [3.4, 1.7, 9.1], "O104": [0.41, 1.23, 4.7], "O105": [5.68, 2.77, 8.27], "O106": [5.38, 5.71, 2.01], "O107": [9.87, 3.87, 4.27], "O108": [1.27, 7.86, 6.74], "O109": [6.21, 1.24, 3.05], "O110": [3.98, 0.13, 1.93], "O111": [1.74, 1.57, 0.8], "Ni112": [8.94, 5.71, 9.36]}}, "gap_in_hse06_ev": 3.96, "gap_in_r2scan_ev": 3.12, "levels": [{"charges": "+1/0", "above_valence_edge_in_hse06_ev": 0.5, "below_conduction_edge_in_hse06_ev": 3.47, "above_valence_edge_in_r2scan_ev": -0.15, "notes_on_hse06": ["Here a carrier lies mainly on the film's atoms beyond the defect's first neighbours at charge +1, in a trap that the film has anyway or that the defect made."]}, {"charges": "0/−1", "above_valence_edge_in_hse06_ev": 0.52, "below_conduction_edge_in_hse06_ev": 3.44, "above_valence_edge_in_r2scan_ev": 0.35}, {"charges": "−1/−2", "above_valence_edge_in_hse06_ev": 3.1, "below_conduction_edge_in_hse06_ev": 0.86, "above_valence_edge_in_r2scan_ev": 2.44}], "vertical_levels": [{"from_charge": "0", "to_charge": "−1", "above_valence_edge_in_hse06_ev": 1.59, "below_conduction_edge_in_hse06_ev": 2.37}, {"from_charge": "−1", "to_charge": "−2", "above_valence_edge_in_hse06_ev": 4.96, "below_conduction_edge_in_hse06_ev": -0.99, "notes_on_hse06": ["Here it lies within the conduction band."]}, {"from_charge": "−2", "to_charge": "−1", "above_valence_edge_in_hse06_ev": 1.44, "below_conduction_edge_in_hse06_ev": 2.52}], "u_by_charge_in_hse06_ev": {"−1": 2.58}, "states_in_hse06": [{"charge": "+1", "unpaired_electrons": 4, "carriers": "some trapped elsewhere in the film", "lowest_of_the_charges_tried_at_fermi_levels": "below 0.50 eV", "formation_energy_in_r2scan_ev": 6.11, "correction_included_in_hse06_ev": 0.28, "bonds_of_the_added_Ni": "O at 1.77, O at 1.81, O at 1.85, N at 1.99 Å", "atoms_with_most_spin": [{"atom": "Ni112", "spin": 2.05}, {"atom": "N48", "spin": 0.86, "from_the_added_atom_angstrom": 3.6, "bonds": "Al at 1.81, Al at 1.88, Al at 1.96 Å"}, {"atom": "N49", "spin": 0.28, "from_the_added_atom_angstrom": 2.0, "bonds": "Al at 1.87, Al at 1.92, Al at 1.94, Ni at 1.99 Å"}, {"atom": "O66", "spin": 0.23, "from_the_added_atom_angstrom": 1.8, "bonds": "Al at 1.80, Ni at 1.81, Al at 1.92 Å"}], "other_minima": [{"uncorrected_energy_over_this_in_hse06_ev": 0.01, "unpaired_electrons": 2}, {"uncorrected_energy_over_this_in_hse06_ev": 1.59, "unpaired_electrons": 0, "carriers": "on or beside the defect"}], "unpaired_electrons_tried_in_either_method": [0, 2, 4], "starts": {"HSE06": 7, "r²SCAN": 22}, "largest_force_ev_per_angstrom": 0.016, "relaxed_positions_of_atoms_that_moved_over_0.15_angstrom": {"O100": [8.12, 7.02, 8.51]}}, {"charge": "0", "unpaired_electrons": 3, "carriers": "on or beside the defect", "lowest_of_the_charges_tried_at_fermi_levels": "above 0.50 eV and below 0.52 eV", "formation_energy_in_r2scan_ev": 5.96, "bonds_of_the_added_Ni": "O at 1.77, O at 1.82, O at 1.88, N at 1.96 Å", "atoms_with_most_spin": [{"atom": "Ni112", "spin": 2.05}, {"atom": "N49", "spin": 0.31, "from_the_added_atom_angstrom": 2.0, "bonds": "Al at 1.87, Al at 1.95, Ni at 1.96, Al at 1.97 Å"}, {"atom": "O66", "spin": 0.21, "from_the_added_atom_angstrom": 1.8, "bonds": "Al at 1.80, Ni at 1.82, Al at 1.91 Å"}, {"atom": "O100", "spin": 0.17, "from_the_added_atom_angstrom": 1.8, "bonds": "Ni at 1.77, Al at 1.77, Al at 1.80 Å"}], "other_minima": [{"uncorrected_energy_over_this_in_hse06_ev": 0.05, "unpaired_electrons": 1}], "unpaired_electrons_tried_in_either_method": [1, 3], "starts": {"HSE06": 2, "r²SCAN": 14}, "largest_force_ev_per_angstrom": 0.034}, {"charge": "−1", "unpaired_electrons": 2, "carriers": "on or beside the defect", "lowest_of_the_charges_tried_at_fermi_levels": "above 0.52 eV and below 3.10 eV", "formation_energy_in_r2scan_ev": 6.31, "correction_included_in_hse06_ev": 0.14, "bonds_of_the_added_Ni": "O at 1.83, O at 1.89, O at 1.99, N at 2.07 Å", "atoms_with_most_spin": [{"atom": "Ni112", "spin": 1.71}], "other_minima": [{"uncorrected_energy_over_this_in_hse06_ev": 0.21, "unpaired_electrons": 2}], "unpaired_electrons_tried_in_either_method": [0, 2], "starts": {"HSE06": 3, "r²SCAN": 14}, "largest_force_ev_per_angstrom": 0.008, "relaxed_positions_of_atoms_that_moved_over_0.15_angstrom": {"O66": [10.15, 5.52, 0.43], "O93": [0.52, 5.56, 2.78], "O100": [7.86, 6.9, 8.56], "Ni112": [8.97, 5.82, 9.52]}}, {"charge": "−2", "unpaired_electrons": 1, "carriers": "on or beside the defect", "lowest_of_the_charges_tried_at_fermi_levels": "above 3.10 eV", "formation_energy_in_r2scan_ev": 8.75, "correction_included_in_hse06_ev": 0.66, "bonds_of_the_added_Ni": "N at 1.89, O at 1.90, O at 1.94 Å", "atoms_with_most_spin": [{"atom": "Ni112", "spin": 0.93}], "other_minima": [{"uncorrected_energy_over_this_in_hse06_ev": 0.69, "unpaired_electrons": 1}], "unpaired_electrons_tried_in_either_method": [1, 3], "starts": {"HSE06": 2, "r²SCAN": 12}, "largest_force_ev_per_angstrom": 0.013, "relaxed_positions_of_atoms_that_moved_over_0.15_angstrom": {"Al3": [5.89, 4.55, 8.62], "Al6": [8.95, 5.3, 4.13], "Al8": [10.01, 6.76, 1.85], "Al9": [9.76, 2.35, 4.84], "Al12": [1.14, 4.75, 4.05], "Al21": [3.7, 4.35, 3.55], "Al22": [4.33, 7.32, 2.82], "Al28": [5.39, 7.0, 0.09], "Al29": [6.77, 6.2, 2.8], "Al38": [0.29, 6.96, 5.34], "Al47": [1.7, 5.65, 1.33], "N49": [0.26, 5.41, 8.54], "N56": [1.43, 5.4, 5.77], "N58": [5.05, 5.33, 10.2], "N61": [3.75, 4.46, 7.88], "O66": [10.54, 5.3, 0.94], "O71": [2.45, 5.34, 2.87], "O78": [7.47, 4.24, 9.4], "O80": [6.8, 7.18, 1.1], "O86": [4.33, 4.89, 5.11], "O93": [0.17, 6.21, 3.58], "O94": [2.25, 3.33, 4.03], "O97": [0.32, 8.46, 4.37], "O100": [7.87, 6.86, 8.65], "O101": [8.51, 6.37, 2.76], "O106": [4.98, 5.61, 2.39], "O107": [10.08, 3.86, 4.03], "Ni112": [8.99, 5.35, 8.92]}}]}